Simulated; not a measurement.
{"formula": "AgAu8Ge2", "space_group": "C2/m", "property": "Mössbauer parameters", "of": {"nucleus": "197Au"}, "method": {"name": "r²SCAN", "program": "dft", "known_error": "Those of linear gold(I) were 11 to 38% too small, and those of square-planar gold(III) up to 1.9 mm/s off, most of all where the measured one is near zero."}, "notes": ["Spin–orbit coupling is left out, which can move the gradients at and beside Au. In our tests it moved some heavy elements' by next to nothing, and Bi's in Bi₂Se₃ by over half.", "Where the asymmetry is near 1, the signs and Vzz's axis say little."], "values": {"sites": {"Au1": {"isomer_shift_mm_per_s": null, "quadrupole_splitting_mm_per_s": 0.75, "Vzz_1e21_V_per_m2": 6.87, "asymmetry": 0.47, "Vzz_axis": "at 57° to its shortest bond (to Ge)"}, "Au2": {"isomer_shift_mm_per_s": null, "quadrupole_splitting_mm_per_s": -0.66, "Vzz_1e21_V_per_m2": -5.47, "asymmetry": 0.93, "Vzz_axis": "towards a neighbouring Ge"}, "Au3": {"isomer_shift_mm_per_s": null, "quadrupole_splitting_mm_per_s": 0.9, "Vzz_1e21_V_per_m2": 8.1, "asymmetry": 0.56, "Vzz_axis": "at 76° to its shortest bond (to Ge)"}, "Au4": {"isomer_shift_mm_per_s": null, "quadrupole_splitting_mm_per_s": -0.7, "Vzz_1e21_V_per_m2": -6.26, "asymmetry": 0.58, "Vzz_axis": "towards a neighbouring Au"}}}, "structure": {"cell": {"a": 16.364, "b": 4.13, "c": 6.34, "beta": 110.31}, "sites": [["Ag", "2a", 0, 0, 0], ["Au", "4i", 0.0931, 0, 0.4815], ["Au", "4i", 0.1811, 0, 0.9722], ["Au", "4i", 0.3692, 0, 0.7886], ["Au", "4i", 0.4565, 0, 0.2602], ["Ge", "4i", 0.3044, 0, 0.3467]], "relaxed_in": "r²SCAN", "starting_structure": "a calculated one from the Alexandria database"}, "ground_state": {"method": "r²SCAN", "program": "dft", "energy_above_hull_meV_per_atom": 96, "magnetic_order": "none"}, "notes_on_the_results": {"notes": ["The parameters are for atoms at rest. Velocities are for the γ ray of 77.3 keV. The splitting has the sign of eQVzz, for the ground level's tabulated quadrupole moment Q of +547 mb (Stone, IAEA, INDC(NDS)-0833, 2021). A site's number counts its element's sites in the structure's order.", "At Au1 the isomer shift comes out as +0.71 mm/s.", "At Au2 the isomer shift comes out as +0.57 mm/s.", "At Au3 the isomer shift comes out as +0.32 mm/s.", "At Au4 the isomer shift comes out as +0.35 mm/s.", "By Löwdin's projections in the DFT code, Au1's d orbitals hold 9.70 electrons, and dxy + dx²−y² − (dxz + dyz)/2 − dz² is −0.03, with z along the axis of Vzz; Au3's d orbitals hold 9.73 electrons, and dxy + dx²−y² − (dxz + dyz)/2 − dz² is −0.04, with z along the axis of Vzz; Au4's d orbitals hold 9.74 electrons, and dxy + dx²−y² − (dxz + dyz)/2 − dz² is −0.01, with z along the axis of Vzz. These counts move charge from anions to cations, so they compare only between sites with like neighbours, and to about 0.03 electron. A positive imbalance makes Vzz more positive, but uneven p orbitals, which aren't counted, often outweigh it.", "The isomer shift is against a source in Pt, from the density at the nucleus by a straight line that is fitted to the measured shifts of 12 sites. It misses those by nearly a fifth of their range, so the shift isn't given as a value."]}, "run_times": {"this_property": ["r²SCAN single point with electric field gradients (11 atoms, 1,080 k-points): 46 s on 16 vCPUs (Intel Xeon).", "r²SCAN single point with electric field gradients on a coarser k-mesh as a check (11 atoms, 480 k-points): 2.3 min on 4 vCPUs (Intel Xeon).", "r²SCAN single point (11 atoms, 480 k-points): 22 s on 16 vCPUs (AMD EPYC).", "Together these used 27 vCPU-minutes."]}}